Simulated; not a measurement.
{"property": "capture of carriers at a defect's level", "host": "zinc-blende ZnS", "formula": "ZnS", "space_group": "F-43m", "defect": "an interstitial H", "symbol": "H_i", "level": "(+1/0)", "series": ["Capture at the levels of H_i in zinc-blende ZnS", "Capture at the (+1/0) level of H_i in zinc-blende ZnS, alone and with a neighbouring defect", "Capture at the (+1/0) level of interstitials in zinc-blende ZnS", "Capture at the (+1/0) level of interstitial H, in several hosts"], "method": "Every value is calculated by DFT, and not measured, in our plane-wave PAW DFT code. Each is under its method's name: the screened hybrid HSE06; DD-r²SCAN, which is r²SCAN with a share of 1/ε∞ = 0.184 of unscreened exact exchange; the middle-range hybrid HISS; or plain r²SCAN, whose gap is too narrow. The cell has 216 sites, on r²SCAN's lattice, with one mean-value k-point and smooth cutoffs centred on 480 eV (HSE06 and HISS) and 510 eV (DD-r²SCAN and r²SCAN). Each charge's start came from a search of many sites, shapes and spins in r²SCAN and HSE06, on an earlier build. HSE06 relaxed those starts. To find two states that a downhill path joins, one charge's structure is then given the other charge and relaxed. Each method relaxed both states at those spins, and followed each along the line through the minima, with closed shells kept unpolarised. Lower electronic states were searched for at both minima's structures, and not at the other points. The points take a looser SCF tolerance than the default, which moved a test's energy by under 0.2 meV. Where the carrier leaves its orbital on the defect, the difference of the two curves is extended as a straight line. Levels have Kumagai and Oba's correction (Phys. Rev. B 89, 195205), and count from that method's own band edges. The ions beyond the cell are added, as a second vibration that a point charge displaces, to the relaxation energies, Huang–Rhys factors, light, barriers and cross-sections. Cross-sections follow Alkauskas, Yan and Van de Walle (Phys. Rev. B 90, 075202), on each method's anharmonic curves. All take HSE06's electron–phonon coupling with the bands within 26 meV of the edge, uncorrected for the cell's charge, and a point charge's Sommerfeld factor at HSE06's harmonic mean mass. That analysis is by our own code. There is no spin–orbit coupling, dispersion term, vibrational entropy or narrowing of the gap by vibrations.", "lab_check": {"result": "This kind missed most of the marks that were set before it was compared with measurements. Only its levels passed. The figures are HSE06's, mostly for Si, Ge and GaN, and no gate oxide or silicon nitride was checked.", "levels": "Passed in HSE06 and DD-r²SCAN, and missed in the other two. 55 of 57 were found, and missed by 0.13 eV on average (10% of the gap), and by up to 0.67. DD-r²SCAN's missed by 0.13, HISS's by 0.18 and r²SCAN's by 0.28. Differences within a host missed by 0.14 eV, which is 90% of their mean size, though those over 0.2 eV had the right sign in 93% of pairs. The only three in oxides (Ga₂O₃ and ZnO) were all about 0.4 eV too shallow (34 to 71% of their depth). HSE06's gaps of GaN and AlN are 8% too narrow, and the other hybrids' 5 to 16% too wide. Oxides' gaps may be further off.", "relaxation_energies": "Missed. 20 were too large by 0.17 eV on average (53% of the measured mean), as an offset and not a factor, and the other hybrids' were larger still. In GaN about 0.07 eV of that comes from how the measured ones are defined. Changes within a host were good to 28%, and those over 0.1 eV had the right sign in 96% of pairs. Ten phonon energies were 37% too low, largely as they leave out the ions beyond the cell.", "light": "Missed. All 16 energies were too low, by 0.45 eV on average (17%; DD-r²SCAN's missed by 12% and HISS's by 11%) and by up to 1.3 in ZnO, though changes over 0.2 eV within a host all had the right sign. Ten widths in GaN were within 11% on average, but their order was unreliable.", "cross_sections": "Missed badly. 30 of 44 got a value. The 16 that release under three times their relaxation energy were off by a median factor of 10, and by up to 10⁵. The other 14 were off by a median factor of about 6,000, and by up to 10¹⁰ or more, nearly all too low, as were all 7 at attractive centres.", "barriers": "Missed. The cross-sections' own had a value for only 11, which missed by 0.02 eV on average, or as much as their size. Of the 16 classical barriers on the curves, 8 were under 0.1 eV, and the rest were 0.12 to 2.3 eV. So a high barrier or a small cross-section here doesn't show that the real capture is slow."}, "known_error": "A random sample, of 69 levels of 25 defects, was repeated in HSE06 in a cell about twice as large, at one k-point. In gaps over 2 eV the levels moved by 0.3% of the gap on average, the relaxation energies by 1.5% of their mean and the barriers by 5% of theirs. In narrower gaps those were 1.3%, 7% and 27%, the last mostly in a few cases. Cross-sections typically moved under twofold, but at worst by over 10⁵ (in Ge). By the later, fuller set of those repeats, about one in nine distances between the minima, and one in seven Huang–Rhys factors, moved by 10% or more. Searching 26 crossings in all coordinates changed their barriers by about 20% of their mean, and lowered 5 by over 0.1 eV. In a small cell, VASP's HSE06 repeated 172 sums of the two relaxation energies to 0.3% of their mean in the wider gaps, and to 0.5% in the narrower. In one more it ended in another electronic state, and was 55% higher. A barrier that rests on an extended curve is rough. Searching 61 defects again, with three times the random moves, found a lower state at 7 of their 183 stable charges (4%).", "definitions": "Q is the mass-weighted distance along the straight line from the higher charge's minimum (x = 0) to the lower's (x = 1). A charge's relaxation energy is its energy at the other's structure above its own minimum. Its phonon energy is from the cell's curvature along Q about that minimum, and its Huang–Rhys factor counts the phonons in its relaxation. A barrier on the curves is the least classical energy at which the two states meet, with the carrier at its band's edge. Tunnelling or a crossing off the line can make a real activation energy far lower, and a repulsive centre's field adds to it. Marcus's is (released − λ)²/4λ, for the mean relaxation energy λ, where the two are within twofold. A capture is inverted if it releases more than the final charge's relaxation energy. Light's energies are vertical ones, between the level and that band's edge. They're given where they lie in the gap and both charges keep the carrier on the defect, and don't show that it glows. A width is at half height, for a Gaussian. It takes one vibration along the line for all those in the cell, and so is narrower than they would give wherever soft and stiff ones both take part. A cross-section is for direct capture by many phonons alone, into one final structure, and is the coefficient over √(3kT/m), with the density-of-states mass. It leaves out capture through excited or hydrogen-like states, other vibrations, Auger capture and light, so a real one can be far larger. The carrier is taken to be in its band, though many oxides trap holes by themselves. A host's atom between the sites, with an empty site beside it, has sometimes just swung aside by about 1 Å, with its bonds whole. A small v is a vacancy.", "notes_with_values_in_HSE06_unless_they_name_another_method": ["Some of these results are doubtful; see the notes after them."], "band_gap_eV": {"HSE06": 3.38, "DD-r²SCAN": 3.94, "HISS": 3.92, "r²SCAN": 2.71}, "level_above_valence_band_eV": {"HSE06": 2.73, "DD-r²SCAN": 2.88, "HISS": 3.09, "r²SCAN": 2.16}, "distance_between_the_minima_u½Å": {"HSE06": 7.7, "DD-r²SCAN": 7.65, "HISS": 7.61, "r²SCAN": 7.58}, "longest_move_of_an_atom_Å": {"HSE06": 2.27, "DD-r²SCAN": 2.28, "HISS": 2.28, "r²SCAN": 2.27}, "part_of_each_relaxation_energy_from_ions_beyond_the_cell_eV": 0.08, "states": [{"charge": 1, "net_spin_μB": 0, "structure_in_HSE06": "One H lies between the sites, with 1 S at 1.34 Å. Of the host's other atoms, these have drawn apart: S–Zn from 2.33 to 3.48 Å.", "relaxation_energy_eV": {"HSE06": 3.12, "DD-r²SCAN": 3.21, "HISS": 3.56, "r²SCAN": 2.72}, "phonon_energy_meV": {"HSE06": 27, "DD-r²SCAN": 27, "HISS": 28, "r²SCAN": 26}, "Huang_Rhys_factor": {"HSE06": 120.0, "DD-r²SCAN": 120.0, "HISS": 130.0, "r²SCAN": 100.0}}, {"charge": 0, "net_spin_μB": 1, "structure_in_HSE06": "One H lies between the sites, with 4 Zn at 2.31 Å and 6 S at 2.72 Å.", "relaxation_is_a_rough_one_from_an_extended_curve_in": "HSE06, DD-r²SCAN, HISS and r²SCAN", "relaxation_energy_eV": {"HSE06": 1.38, "DD-r²SCAN": 1.57, "HISS": 1.56, "r²SCAN": 1.58}, "phonon_energy_meV": {"HSE06": 27, "DD-r²SCAN": 27, "HISS": 28, "r²SCAN": 26}, "Huang_Rhys_factor": {"HSE06": 50.0, "DD-r²SCAN": 56.0, "HISS": 54.0, "r²SCAN": 59.0}}], "electron_capture": {"reaction": "H_i(+1) + e⁻ → H_i(0)", "centre": "attractive", "energy_released_eV": {"HSE06": 0.65, "DD-r²SCAN": 1.06, "HISS": 0.83, "r²SCAN": 0.55}, "barrier_rests_on_an_extended_curve_in": "HSE06, DD-r²SCAN, HISS and r²SCAN", "barrier_on_the_curves_eV": {"DD-r²SCAN": 0.07}, "Marcus's_barrier_eV": {"r²SCAN": 0.3}, "doubts_on_the_cross_section": "The coupling along the line is very weak, as it is where symmetry forbids it, so other vibrations, or a band just past the edge, may carry the capture. An attractive centre often captures much faster through its hydrogen-like states.", "direct_multiphonon_cross_section_at_300_K_cm²": {"HSE06": 3.3e-18, "DD-r²SCAN": 6e-16, "HISS": 2.4e-17, "r²SCAN": 2.7e-19}, "its_range_among_the_hybrids_in_decades": 2.3, "in_HSE06": {"coupling_eV_per_u½Å": 0.0029, "coupling_taken_at": "H_i(0)", "Sommerfeld_factor_at_300_K": 8.5, "coefficient_at_300_K_cm³_per_s": 8.8e-11, "cross_section_cm²": {"150 K": 9.1e-21, "450 K": 2.3e-17}, "its_activation_energy_near_300_K_eV": 0.15}}, "hole_capture": {"reaction": "H_i(0) + h⁺ → H_i(+1)", "centre": "neutral", "energy_released_eV": {"HSE06": 2.73, "DD-r²SCAN": 2.88, "HISS": 3.09, "r²SCAN": 2.16}, "Marcus's_barrier_eV": {"r²SCAN": 0.0}, "doubts_on_the_cross_section": "In HSE06, DD-r²SCAN and HISS the curves cross close to the minimum at which the coupling was taken, where a coupling that is linear in the move vanishes, so the cross-section may be off tenfold or more, mostly by being too small.", "direct_multiphonon_cross_section_at_300_K_cm²": {"HSE06": 1.9e-17, "DD-r²SCAN": 3.4e-17, "HISS": 9.3e-18, "r²SCAN": 2.3e-18}, "its_range_among_the_hybrids_in_decades": 0.6, "in_HSE06": {"coupling_eV_per_u½Å": 0.011, "coupling_taken_at": "H_i(0)", "Sommerfeld_factor_at_300_K": 1.0, "coefficient_at_300_K_cm³_per_s": 2.1e-10, "cross_section_cm²": {"150 K": 8.1e-19, "450 K": 5.4e-17}, "its_activation_energy_near_300_K_eV": 0.09}}, "agreement_between_methods": {"the_level_lies": {"in the gap's upper half": "HSE06, DD-r²SCAN, HISS and r²SCAN"}, "the_lower_barrier_on_the_curves_is": {"the hole's": "HSE06 and r²SCAN", "neither, within 0.05 eV or both too high": "DD-r²SCAN and HISS"}, "the_electron's_capture_is": {"not inverted": "HSE06, DD-r²SCAN, HISS and r²SCAN"}, "the_hole's_capture_is": {"not inverted": "HSE06, DD-r²SCAN, HISS and r²SCAN"}, "range_of_λ_among_the_hybrids_as_percent_of_its_mean": 13}, "atoms_in_HSE06": {"orbital_that_takes_the_carrier": "By Löwdin's projections at x = 0.5 and one k-point, which can make like atoms differ, it has 40% on H1 (mostly s) and 34% on S1 (mostly p), and 1% on the half of the atoms that is furthest from the defect.", "bonds_and_near_distances_that_change_most_Å_from_+1_to_0": ["S1–H1 1.337 → 2.722", "S1–Zn1 3.477 → 2.344", "Zn1–S4 2.250 → 2.344", "S3–Zn1 2.250 → 2.344", "S2–Zn1 2.251 → 2.344", "Zn4–S1 2.407 → 2.332"], "columns": "atom | place at x = 0, in Å from the defect's middle | move to x = 1, in Å | moments at x = 0 and 1, in μB | Bader charges likewise", "nearest_atoms": ["H1 | 0.00 0.00 0.00 | -0.55 2.13 0.56 | 0.00 0.48 | -0.06 -0.08", "S1 | -0.77 -0.77 0.77 | 0.21 0.19 -0.21 | 0.00 0.05 | -0.44 -0.97", "Zn1 | 1.24 1.23 -1.24 | -0.46 -0.43 0.46 | 0.00 0.04 | 0.94 0.98", "Zn2 | -2.02 0.86 2.02 | 0.13 -0.06 -0.13 | 0.00 0.04 | 0.98 0.98", "Zn3 | 0.86 -2.02 2.02 | -0.07 0.10 -0.11 | 0.00 0.00 | 0.98 0.98", "Zn4 | -2.02 -2.02 -0.86 | 0.11 0.10 0.07 | 0.00 0.00 | 0.98 0.98", "S2 | -0.57 2.18 -2.18 | 0.02 -0.04 0.01 | 0.00 0.05 | -0.97 -0.97", "S3 | 2.18 2.18 0.57 | -0.01 -0.04 -0.02 | 0.00 0.05 | -0.97 -0.97", "S4 | 2.18 -0.58 -2.18 | -0.05 0.02 0.05 | 0.00 0.00 | -0.97 -0.98", "S5 | -0.55 2.14 3.25 | 0.00 0.00 0.02 | 0.00 0.05 | -0.97 -0.97", "S6 | -0.56 4.85 0.56 | 0.00 0.01 0.00 | 0.00 0.05 | -0.97 -0.97"]}, "curves_in_HSE06": {"columns": "x | Q in u½Å | the cell's energy in eV above its own minimum, of H_i(+1) | of H_i(0). Brackets mark a point that the curve leaves out, as one charge's electrons are changing their state there or before it, and a dash one that wasn't obtained.", "points": ["-0.53 | -4.06 | 1.672 | (2.359)", "-0.40 | -3.05 | 0.815 | (1.596)", "-0.26 | -2.03 | 0.283 | (1.103)", "-0.13 | -1.02 | 0.058 | (0.900)", "0.00 | 0.00 | 0.000 | (0.850)", "0.10 | 0.77 | 0.048 | (0.868)", "0.20 | 1.54 | 0.228 | 0.819", "0.30 | 2.31 | 0.567 | 0.722", "0.40 | 3.08 | 1.026 | 0.627", "0.50 | 3.85 | 1.530 | 0.519", "0.60 | 4.62 | 2.013 | 0.395", "0.70 | 5.39 | 2.430 | 0.264", "0.80 | 6.16 | 2.751 | 0.140", "0.90 | 6.93 | 2.954 | 0.041", "1.00 | 7.70 | 3.032 | 0.000", "1.13 | 8.71 | 3.016 | 0.105", "1.26 | 9.73 | 3.058 | 0.525", "1.40 | 10.74 | 3.423 | 1.504", "1.48 | 11.43 | (4.046) | 2.681"]}, "host_crystal": {"primitive_cell_Å": ["2.6951 -2.6951 0.0000", "-2.6951 0.0000 -2.6951", "2.6951 2.6951 0.0000"], "supercell_matrix": [[-3, 0, 3], [-3, 0, -3], [-3, -6, -3]], "nearest_image_Å": 16.2, "means_over_directions_in_r²SCAN": {"optical_permittivity": 5.43, "static_permittivity": 8.53, "mean_longitudinal_optical_phonon_meV": 42}, "masses_of_one_band_and_valley_in_HSE06": {"electron": {"density_of_states": 0.2, "harmonic_mean": 0.2}, "hole": {"density_of_states": 1.0, "harmonic_mean": 0.39}}}, "notes_on_the_results": {"notes_with_values_in_HSE06_unless_they_name_another_method": ["At the other charge's structure H_i(+1) has a lower electronic state than the one whose values are given: by 0.13 eV in HSE06 (net spin 2 μB), 0.24 eV in DD-r²SCAN (net spin 2 μB), 0.20 eV in HISS (net spin 2 μB) and 0.28 eV in r²SCAN (net spin 1.9 μB).", "H_i(0) is never the lowest charge (a negative U), by at least 0.52 eV: +1 and -1 are equal at 2.20 eV from the valence band's edge.", "When the lowest H_i(+1) was given an electron, it relaxed to a state 0.23 eV above the lowest H_i(0).", "In HSE06, DD-r²SCAN, HISS and r²SCAN an atom moves by over 0.6 Å, so one straight vibration describes the change only roughly."]}, "run_times": ["HSE06 relaxation and search for lower electronic states in our DFT code, 4 runs (217 atoms): 41 to 67 s each on one H100.", "HSE06 in our DFT code: both charges' relaxations, the points of both curves, and the searches for lower electronic states (217 atoms): 565 s on one H100.", "HSE06 relaxation of the perfect supercell, and band edges in the primitive cell, in our DFT code (216 atoms): 15 s on one H100.", "HSE06 electron–phonon couplings with the band edges in our DFT code (217 atoms): 279 s on one H100.", "DD-r²SCAN in our DFT code: both charges' relaxations, the points of both curves, and the searches for lower electronic states (217 atoms): 757 s on one H100.", "DD-r²SCAN relaxation of the perfect supercell, and band edges in the primitive cell, in our DFT code (216 atoms): 18 s on one H100.", "HISS in our DFT code: both charges' relaxations, the points of both curves, and the searches for lower electronic states (217 atoms): 643 s on one H100.", "HISS relaxation of the perfect supercell, and band edges in the primitive cell, in our DFT code (216 atoms): 25 s on one H100.", "r²SCAN in our DFT code: both charges' relaxations, the points of both curves, and the searches for lower electronic states (217 atoms): 3,987 s on 32 vCPUs (AMD EPYC 9755).", "r²SCAN relaxation of the perfect supercell, and band edges in the primitive cell, in our DFT code (216 atoms): 54 s on 32 vCPUs (AMD EPYC 9755)."]}